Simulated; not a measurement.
{"formula": "Ag2CuCoO4", "space_group": "P2/m", "property": "orbital make-up of the electronic states", "method": {"name": "r²SCAN+U (U = 3 eV on Cu and 2.3 eV on Co), with Löwdin's projections of the states", "program": "our DFT code", "known_error": "In our tests on eleven compounds of Cr to Ni, VASP's U, which acts on other orbitals than our DFT code's, gave the d states 1 to 9 points more of the valence edge, in one made the lowest empty state another band's, and moved the d states' centre up by up to 0.4 eV and the anion's p down by up to 0.6 in the five where those were compared, while another choice of orbitals often changes a share by 10 to 60% of itself."}, "notes": ["Our DFT code projects the states on free atoms' orbitals, made orthogonal by Löwdin's method, and our own script averages over energy, so counts and shares are approximate.", "A shell's centre is the mean energy of the middle 80% of its filled states, over all its element's atoms, and its marks are the means around their 10% and 90% points. Its count includes its share of the bonds, so a formally empty shell has one too.", "What a shell has below the lowest energy that is counted, as in the 2s bands of N, O and F, is left out, so its count can be short.", "Energies are from the valence-band top, and states are counted down to −12 eV. A shell may have gaps between its marks, so its centre is a mean and needn't be a level. Weight in a distant band can pull a mark far out, and the centre too.", "The U lowers the filled states of the shell that it acts on and raises the empty ones, so these figures depend on its size.", "The shares of the highest filled and the lowest empty state are means over any states that are degenerate with them. Those within 0.3 eV can differ, since a flatter band nearby can outweigh that state.", "The rest of the states lies in shells that aren't named, such as most elements' outer s, or in no orbital, as between the atoms. Most metals' empty p shells aren't projected on, so their neighbours' counts and shares take in part of that weight.", "The remaining notes are on the crystal's structure and ground state.", "In our tests on ten oxides and oxychlorides of divalent Cu, the gap in r²SCAN with a U missed measured ones by 0.4 eV on average, and was from 1.0 too narrow to 0.4 too wide.", "r²SCAN+U can choose the wrong magnetic order, or give one to a crystal that really has none.", "Where Cu is beyond divalent, the gap and the moments can be false: r²SCAN with a U gave both to LaCuO₃, whose films are paramagnetic metals (Wang et al., arXiv:2504.07369, 2025)."], "values": {"filled_shells": {"Ag 4d": {"electrons_per_atom": 9.7, "centre_eV": -3.77, "lower_mark_eV": -5.4, "upper_mark_eV": -2.0}, "Cu 3d": {"electrons_per_atom": 9.0, "centre_eV": -5.08, "lower_mark_eV": -7.1, "upper_mark_eV": -2.7}, "Co 3d": {"electrons_per_atom": 7.1, "centre_eV": -2.52, "lower_mark_eV": -5.6, "upper_mark_eV": -1.0}, "O 2p": {"electrons_per_atom": 5.0, "centre_eV": -3.94, "lower_mark_eV": -6.8, "upper_mark_eV": -1.2}}, "shares_within_0.3_eV_of_the_valence_band_top_percent": {"O 2p": 45, "Ag 4d": 30, "Co 3d": 10, "Cu 3d": 7, "the rest": 8}, "shares_within_0.3_eV_of_the_conduction_band_bottom_percent": {"Cu 3d": 42, "O 2p": 36, "Co 3d": 5, "Ag 4d": 4, "the rest": 13}, "shares_of_the_highest_filled_state_percent": {"O 2p": 45, "Ag 4d": 33, "Co 3d": 7, "Cu 3d": 5, "the rest": 10}, "shares_of_the_lowest_empty_state_percent": {"Cu 3d": 43, "O 2p": 25, "Co 3d": 9, "Ag 4d": 2, "the rest": 21}}, "structure": {"cell": {"a": 5.061, "b": 2.908, "c": 6.363, "beta": 105.47}, "sites": [["Ag", "1a", 0, 0, 0], ["Ag", "1e", 0.5, 0.5, 0], ["Cu", "1f", 0, 0.5, 0.5], ["Co", "1g", 0.5, 0, 0.5], ["O", "2m", 0.1246, 0, 0.3384], ["O", "2n", 0.3975, 0.5, 0.6595]], "relaxed_in": "r²SCAN+U (U = 3 eV on Cu and 2.3 eV on Co)", "starting_structure": "a calculated one, made by putting other elements into a structure from the Materials Project or the Crystallography Open Database and relaxing it with the learned potential PET-OMat"}, "ground_state": {"method": "r²SCAN+U", "program": "our DFT code", "energy_above_hull_meV_per_atom": 13, "magnetic_order": "antiferromagnetic"}, "run_times": {"this_property": ["Our DFT code, r²SCAN+U single point with density of states (16 atoms, 150 k-points, 1,026-point k-mesh for the density of states, spin-polarised): 74 s on 16 vCPUs (AMD EPYC)."]}}